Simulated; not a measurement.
{"material": "Fd-3m La₂Zr₂O₇(110) on Im-3m Mo(110)", "what": "A dielectric film's permittivity, and the inverse capacitance of its ideal interface, calculated in r²SCAN+rVV10", "check_against_measurements": "The interface capacitance from this method failed its check against measurements, so it is only an ideal, abrupt interface's and shouldn't be taken for a real device's. On six measured capacitors it did worse than guessing, being about 60 m²/F too low for two of amorphous Al₂O₃, for which sapphire stood in, and from 7 too low to 9 too high for the others. The permittivities were far better than guessing, but also missed the bars that were set beforehand: the static one through a few crystals with soft modes, and the electronic one narrowly.", "cell": {"method": "Both lattices are from r²SCAN+rVV10 in VASP, and the electrode is strained to fit the film. This is the pair's smallest fit, whose faces needn't be those that would grow. The learned potential PET-MAD, with D3's dispersion, relaxed 32 placings and chose the endings and how the two lie. r²SCAN+rVV10 in our DFT code then relaxed the stack to 0.01 eV/Å, within any symmetry that it nearly had, and with the electrode's last 3 Å held where that potential left it. The DFT runs have no spin. It wasn't searched for unstable modes, and nothing tests whether the two would react.", "film": {"bulk_lattice_lengths_A": [10.784, 10.784, 10.784], "atoms": 132, "thickness_between_outer_atoms_A": 23.7, "plane_at_the_interface_before_relaxing": "1 La and 1 Zr and 2 O"}, "electrode": {"bulk_lattice_lengths_A": [3.149, 3.149, 3.149], "atoms": 60, "thickness_between_outer_atoms_A": 9.0, "plane_at_the_interface_before_relaxing": "12 Mo", "strain_in_the_plane": "−1.1% and −1.1%"}, "shortest_distance_across": "2.03 Å, from the electrode's Mo to the film's O"}, "definitions": "The permittivity is along the film's normal. For a film of thickness t, 1/C per area is t/(ε ε₀) plus this one interface's inverse capacitance, and a capacitor's other interface adds its own. t counts from where the film would begin if all its atoms had the density of its middle, and each Å by which that plane is moved into the film adds 11.29/ε m²/F. A negative value only means that the film acts thinner than t. The added oxide thickness is the same quantity in Å of SiO₂. The electrode's imperfect screening is included. A small part of that, the Fermi level's rise within its bands, was worked out from its levels outside the program. Here t counts from 2.10 Å above the electrode's highest atom. Our DFT code's own output counts t from the input's dielectric_boundary, midway between the two sides, and lacks that small part, so it prints another value.", "with_relaxed_ions": {"method": "r²SCAN+rVV10, on 4×3 k-points with 0.15 eV of Gaussian smearing. A charged sheet over the film draws in 3×10¹² electrons per cm², and the values come from a straight line through the potential's change in the film. The ions relax in its field, at 0 K, with the film free along its normal and in shear but clamped in its plane. Constant forces cancel those that the first relaxation left.", "program": "Our DFT code (PAW, 500 eV)", "known_error": "The permittivity was a median of 4% from measurements at room temperature, on 39 crystals, but four of the five measured above 30 came out 18 to 110% too high. The inverse capacitance failed its check, and in trials on about 40 stacks a thicker film, a tighter relaxation or an electrode's finer k-mesh moved it by up to 0.8 m²/F, but for one that then fell into another structure.", "warnings": ["Some of these results are doubtful; see the notes after them."], "errors_from_the_lines_bend_and_any_leak_alone": {"permittivity": 0.6, "inverse_capacitance_m2_per_F": 0.1}, "static_permittivity": 28.2, "inverse_interface_capacitance_m2_per_F": 1.1, "added_oxide_thickness_A": 0.4, "notes_on_the_results": {"warnings": ["The gate stack's results may be inaccurate because the permittivity varies by 2.2% near the middle of the film. Use a thicker film of one material."]}}, "with_frozen_ions": {"method": "r²SCAN+rVV10, on 4×3 k-points with 0.15 eV of Gaussian smearing. A charged sheet over the film draws in 3×10¹² electrons per cm², and the values come from a straight line through the potential's change in the film. The ions are frozen.", "program": "Our DFT code (PAW, 500 eV)", "known_error": "The permittivity was 5% too high on average, against 36 measured crystals. This inverse capacitance wasn't compared with measurements. A k-mesh twice as fine moved it by up to 0.3 m²/F on ten electrodes. VASP repeated it within 0.5 on five of the six stacks that had a value in both codes.", "errors_from_the_lines_bend_and_any_leak_alone": {"permittivity": 0.01, "inverse_capacitance_m2_per_F": 0.1}, "electronic_permittivity": 4.49, "inverse_interface_capacitance_m2_per_F": 2.2, "added_oxide_thickness_A": 0.8}, "bulk_crystal": {"method": "The dielectric response of the film's bulk crystal in r²SCAN+rVV10, along the film's normal, at 0 K and in a fixed cell", "program": "our DFT code", "known_error": "Against measurements, the electronic value was 5% too high on average (41 crystals). The static one was a median of 5% off (43), but up to 60% too high where a mode is soft, and over three times too high in rutile.", "pressure_at_this_lattice_GPa": 0.1, "static_permittivity": 28.1, "electronic_permittivity": 4.48}, "structure": {"about": "As relaxed above. The first 132 atoms are the film's.", "cell_in_the_plane_A": [[7.625, 0.0], [0.0, 10.784]], "symbols": "O O La Zr O O La La Zr Zr O O O O O O O O O O La La Zr Zr O O O O La La Zr Zr O O O O O O O O O O La La Zr Zr O O O O La La Zr Zr O O O O O O O O O O La La Zr Zr O O O O La La Zr Zr O O O O O O O O O O La La Zr Zr O O O O La La Zr Zr O O O O O O O O O O La La Zr Zr O O O O La La Zr Zr O O O O O O O O La Zr O O Mo Mo Mo Mo Mo Mo Mo Mo Mo Mo Mo Mo Mo Mo Mo Mo Mo Mo Mo Mo Mo Mo Mo Mo Mo Mo Mo Mo Mo Mo Mo Mo Mo Mo Mo Mo Mo Mo Mo Mo Mo Mo Mo Mo Mo Mo Mo Mo Mo Mo Mo Mo Mo Mo Mo Mo Mo Mo Mo Mo", "positions_A": "2.06 2.72 40.10; 5.49 2.72 40.10; 7.59 4.17 39.90; 3.78 3.83 39.80; 5.27 5.36 39.59; 2.28 5.36 39.59; 5.70 1.35 38.10; 1.86 1.35 38.10; 5.59 6.54 37.97; 1.96 6.54 37.97; 7.59 2.91 38.05; 3.78 0.12 38.04; 3.78 7.48 38.04; -0.04 6.08 38.31; 3.78 3.17 37.96; -0.04 10.60 38.06; 5.40 5.31 36.43; 6.03 8.08 36.62; 1.52 8.07 36.61; 2.15 5.31 36.43; 3.78 9.37 36.38; 7.59 3.88 35.99; 3.78 3.94 36.01; 7.59 9.48 36.34; 2.20 2.65 35.77; 1.55 10.72 35.78; 6.00 10.72 35.78; 5.35 2.65 35.77; 1.84 6.79 34.23; 5.71 6.79 34.23; 1.87 1.25 34.22; 5.68 1.25 34.22; 3.78 8.09 34.31; -0.04 5.39 34.21; -0.04 2.19 34.22; 3.78 0.46 34.18; -0.04 8.54 34.29; 3.78 4.92 34.22; 1.54 -0.05 32.64; 2.20 2.66 32.65; 5.35 2.66 32.65; 6.00 -0.05 32.64; -0.04 4.04 32.29; 3.77 9.42 32.38; -0.04 9.38 32.37; 3.77 3.99 32.31; 6.01 8.04 32.03; 5.35 5.36 31.99; 2.20 5.36 31.99; 1.54 8.04 32.03; 5.68 1.31 30.43; 1.87 1.31 30.43; 5.67 6.70 30.43; 1.87 6.70 30.43; -0.04 2.66 30.41; 3.77 -0.04 30.44; 3.77 7.60 30.43; -0.04 5.83 30.42; 3.77 3.12 30.41; -0.04 10.27 30.44; 5.35 5.36 28.85; 6.01 8.05 28.85; 1.54 8.05 28.85; 2.20 5.36 28.85; 3.77 9.39 28.55; -0.04 4.01 28.51; 3.77 4.01 28.50; -0.04 9.40 28.53; 2.19 2.67 28.18; 1.54 -0.03 28.20; 6.01 -0.03 28.19; 5.35 2.66 28.17; 1.86 6.71 26.61; 5.68 6.71 26.61; 1.86 1.30 26.62; 5.68 1.31 26.61; 3.76 8.06 26.63; -0.04 5.36 26.61; -0.04 2.19 26.60; 3.77 0.42 26.61; -0.03 8.55 26.61; 3.76 4.89 26.61; 1.53 -0.04 25.05; 2.20 2.64 25.02; 5.33 2.65 25.03; 6.01 -0.03 25.00; -0.04 4.00 24.70; 3.76 9.44 24.75; -0.05 9.40 24.68; 3.76 3.99 24.68; 5.99 8.04 24.43; 5.37 5.33 24.43; 2.18 5.35 24.39; 1.52 8.05 24.37; 5.65 1.36 22.81; 1.88 1.36 22.81; 5.69 6.65 22.85; 1.84 6.67 22.82; -0.05 2.67 22.78; 3.75 -0.05 22.79; 3.76 7.53 22.83; -0.05 5.80 22.83; 3.75 3.15 22.78; 0.05 10.31 22.75; 5.32 5.39 21.24; 6.06 8.16 21.48; 1.55 8.06 21.23; 2.18 5.36 21.24; 3.86 9.15 21.05; 7.55 4.08 20.80; 3.77 4.10 20.77; 7.58 9.33 20.90; 2.15 2.69 20.53; 1.56 10.69 20.32; 5.92 -0.02 20.61; 5.38 2.73 20.60; 1.88 6.67 18.94; 5.61 6.43 18.52; 1.77 1.37 19.03; 5.75 1.32 19.14; 3.92 8.10 19.00; -0.05 5.46 19.03; 7.56 2.22 18.95; 3.77 1.08 18.62; 7.45 8.39 19.01; 3.73 5.04 18.96; 1.48 0.13 17.25; 6.08 10.61 17.79; 3.80 9.75 17.35; 0.04 9.44 17.28; 5.94 7.77 16.39; 1.77 8.23 17.03; 4.13 7.33 6.00; 5.40 8.23 8.16; 4.14 7.32 10.41; 5.41 8.21 12.61; 4.27 7.32 14.87; 4.13 10.02 6.00; 5.40 0.14 8.16; 4.13 10.02 10.39; 5.42 0.16 12.62; 4.04 10.12 14.62; 6.67 9.12 6.00; 0.32 10.02 8.16; 6.68 9.13 10.40; 0.36 10.02 12.66; 6.60 9.08 14.75; 1.59 8.22 6.00; 2.86 9.13 8.16; 1.59 8.22 10.40; 2.85 9.11 12.63; 1.72 8.14 15.00; 4.13 1.93 6.00; 5.40 2.84 8.16; 4.13 1.94 10.40; 5.40 2.85 12.67; 4.11 1.98 14.81; 6.67 1.04 6.00; 0.32 1.94 8.16; 6.68 1.04 10.41; 0.31 1.93 12.68; 6.59 0.99 14.83; 1.59 0.14 6.00; 2.86 1.04 8.16; 1.59 0.14 10.41; 2.85 1.08 12.61; 1.52 0.22 14.99; 4.13 4.63 6.00; 5.40 5.53 8.16; 4.13 4.63 10.40; 5.41 5.53 12.69; 4.16 4.64 14.86; 6.67 3.73 6.00; 0.32 4.63 8.16; 6.67 3.74 10.41; 0.32 4.64 12.65; 6.67 3.76 14.86; 1.59 2.83 6.00; 2.86 3.73 8.16; 1.59 2.84 10.40; 2.87 3.73 12.64; 1.57 2.84 14.80; 6.67 6.43 6.00; 0.32 7.33 8.16; 6.68 6.43 10.41; 0.32 7.32 12.66; 6.76 6.39 14.91; 1.59 5.53 6.00; 2.86 6.43 8.16; 1.60 5.53 10.41; 2.85 6.43 12.65; 1.63 5.54 14.79"}, "run_times": ["structure search with the learned potential PET-MAD and D3 (192 atoms): 652 s on 16 vCPUs (AMD EPYC).", "r²SCAN+rVV10 relaxation of the stack in our DFT code (192 atoms): 933 s on 32 vCPUs (AMD EPYC).", "r²SCAN+rVV10 gating of the stack with frozen ions in our DFT code (192 atoms): 783 s on 60 vCPUs (AMD EPYC).", "r²SCAN+rVV10 gating of the stack with relaxed ions in our DFT code (192 atoms): 7,150 s on 60 vCPUs (Intel Xeon).", "r²SCAN+rVV10 dielectric response of the bulk crystal in our DFT code (22 atoms): 235 s on 16 vCPUs (AMD EPYC)."]}